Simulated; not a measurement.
{"formula": "Sr2RhIrO6", "space_group": "C2/m", "property": "magnetic moments under pressure", "method": {"name": "r²SCAN, from cells of slightly less and more volume with the shape and atoms relaxed, at 0 K", "program": "our DFT code", "known_error": "In our tests of r²SCAN on three strongly magnetic metals, the net moment's fall with pressure was within 12% of the measured one in two of them, but three times too small in YFe₂, and in 29 crystals whose d ln m/d ln V was 1 or more, another meta-GGA found no magnetic order in half, and typically differed by a factor of two in the rest."}, "notes": ["The values leave out spin–orbit coupling.", "The remaining notes are on the crystal's structure and ground state.", "Without a U, r²SCAN can turn an insulating oxide or halide with moments into a metal.", "The magnetic orders were compared without spin–orbit coupling, which is strong on Rh and Ir, and can change which is lowest.", "r²SCAN can give a metal moments that are too large, or that the real one lacks, and can choose the wrong order."], "caution": "The crystal's structure or ground state is in some doubt; see the notes after the results.", "structure": {"cell": {"a": 10.175, "b": 3.204, "c": 7.494, "beta": 90.21}, "sites": [["Sr", "4i", 0.2488, 0, 0.2451], ["Rh", "2a", 0, 0, 0], ["Ir", "2c", 0, 0, 0.5], ["O", "4i", 0.0649, 0, 0.7458], ["O", "4i", 0.3788, 0, 0.9543], ["O", "4i", 0.3807, 0, 0.546]], "relaxed_in": "r²SCAN", "starting_structure": "a guess, made by putting other elements into another crystal's structure, and relaxing or resizing it with learned potentials"}, "values": {"log_moment_slope_with_log_volume": 0.08, "hydrostatic_bulk_modulus_GPa": 164}, "ground_state": {"method": "r²SCAN", "program": "our DFT code", "energy_above_hull_meV_per_atom": 0, "magnetic_order": "ferromagnetic", "kind_of_order_is_decided_in_this_method": false}, "repeats": [{"of": "a calculation under pressure", "report": ["This is VASP's calculation of the response to pressure, in r²SCAN, after the crystal was relaxed again.", "Under pressure: with 2% less and more volume (steps of 0.02 in ln V), and the shape and atoms relaxed, in the same magnetic order, the pressure changes by +3.43 and −3.16 GPa, which is a bulk modulus of 165 GPa.", "The integral of the spin density's size, which is 0.21 μB per atom, changes by −0.14% when squeezed and by +0.12% when stretched, so d ln m/d ln V is 0.07. The net moment changes by −0.001 and 0.000 μB per formula unit.", "To allow for noise, this repeat takes a kink 1.5 times as large as a first run would. It may leave a strained cell's shape less fully relaxed."], "run_times": {"this_calculation": ["The learned potential PET-OMat, finite-difference Hessian to precondition DFT's relaxation, 6 runs (10 atoms): 8 to 11 s each on 4 vCPUs (Intel Xeon), summing to 55 s."]}}], "notes_on_the_results": {"notes": ["With 2% less and more volume (steps of 0.02 in ln V), and the shape and atoms relaxed, in the same magnetic order, the pressure changes by +3.43 and −3.14 GPa, which is a bulk modulus of 164 GPa. Each 1% of volume changes a by 0.49%, b by 0.27% and c by 0.24%, and the angles too.", "The integral of the spin density's size, which is 0.21 μB per atom, changes by −0.18% when squeezed and by +0.13% when stretched, so d ln m/d ln V is 0.08. The net moment changes by −0.001 and 0.000 μB per formula unit.", "The remaining notes are on the crystal's structure and ground state.", "The magnetic order is undecided, since the lowest states are too close to rank with confidence.", "Spin–orbit coupling takes the ground state's density of states at the Fermi level from 0.21 to 0.29 per eV per atom."]}, "run_times": {"this_property": ["Our DFT code, r²SCAN relaxation in a fixed cell, 7 runs (10 atoms, 750 k-points, spin-polarised): from 33 s (2 steps) to 80 s (4 steps) on 16 vCPUs (Intel Xeon), summing to 6.2 min."]}}